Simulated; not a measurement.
{"material": "Cu(111) on MoC(10−11) (tungsten carbide structure)", "family": "metal films on conducting carbides and nitrides", "design": {"metal": "Cu(111)", "substrate": "MoC(10-11)"}, "interface": "Cu(111) on MoC(10−11) (tungsten carbide structure)", "metal_structure": "fcc", "model": "A clean film on a clean face, at 0 K. It is strained to a common cell with at least six of its atoms to a layer, and never to a smaller one or a multiple of that, even where the two lattices match, so it usually meets the face at many different sites. The work of adhesion is the work to part them, or twice the metal's surface energy if that is less. The contact angle follows from it by the Young–Dupré equation.", "method": "r²SCAN+rVV10 with PAW at 450 eV, in the DFT code. The learned potential PET-MAD searched for the face's reconstruction and the film's placing, and DFT relaxed the lowest that it found, with the ceramic's lower half held and the film's outer layers rigid. There is no dipole correction. Each material's crystal and surface energy, and an insulator's band edges, were calculated once beforehand, and aren't among this design's timed runs.", "check_against_measurements": {"summary": "The work of adhesion was compared with published wetting, mostly read at second hand (Samsonov 1980, Xiao 1996, Nicholas 1998, Frage 2002, and others). Nearly all is of liquid drops, whose works were divided by 0.78, the median ratio of the liquids' measured tensions to the calculated surface energies. Only six pairs on these crystals were scored, too few for a verdict. Changes between Ag, Cu, Co and Ni on TiN were 0.89 J/m² off, against 1.68 for predicting none. The one change of substrate was 2.7 J/m² off, against a single doubtful angle for Co on ZrN, so the least change is supported only for a change of metal. On TiN and TiC, Ag, Cu, Co and Sn came out 0.5 to 1.2 J/m² too high. Pairs that reacted in the laboratory or were disputed were left out, though some are allowed here, such as Co on TiC. The angle was not scored, and the height is unchecked. Those six are all on the rock salt structure. Two that were found later, Cu on Mo₂C and Ag on Ti₂SnC, were missed by 0.1 and 0.2 J/m². The second was calculated to wet fully, so its value is just twice silver's surface energy. The other structures are unchecked, as are films of Sb, Bi and compounds.", "properties": {"work of adhesion": {"bar": "missed, with an error in a change of 1.30 J/m² where at most 0.45 was allowed, on 4 independent changes where 8 were needed", "least_change_taken_as_resolved": "1.5 J/m²"}}}, "work_of_adhesion_J_per_m2": 3.19, "work_to_part_J_per_m2": 3.19, "work_to_part_before_sides_relax_J_per_m2": 3.61, "work_to_part_by_PET_MAD_J_per_m2": 2.53, "given_back_as_sides_relax_J_per_m2": {"film": 0.36, "ceramic": 0.06}, "contact_angle_degrees": 44, "metal_surface_energy_J_per_m2": 1.85, "ceramic_surface_energy_mean_of_both_faces_J_per_m2": 3.87, "first_layer_above_highest_ceramic_atom_angstrom": 2.12, "first_layer_to_nearest_ceramic_atom": {"Cu–C": {"least_angstrom": 2.12, "mean_angstrom": 2.78, "film_atoms": 12, "film_atoms_near_the_least": 3, "near_means_within_angstrom": 0.35}, "Cu–Mo": {"least_angstrom": 2.49, "mean_angstrom": 2.63, "film_atoms": 12, "film_atoms_near_the_least": 12, "near_means_within_angstrom": 0.35}}, "in_the_top_angstrom_of_a_cell_of_the_bare_face": "1 Mo and 1 C", "area_angstrom2": 65.8, "film_principal_strains": [-0.0003, -0.0005], "angle_as_laid_between_film_shortest_in_plane_bond_and_face_shortest_repeat_degrees": 30.0, "k_mesh": [4, 3, 1], "crystals": ["MoC is indexed in P-6m2, with a = 2.906 Å, c = 2.815 Å, as DFT relaxed it. It started from the Materials Project's entry mp-2305, which PET-MAD relaxed first."], "structure_relaxed_by_PET_MAD": {"cell_angstrom": [[-7.048, -2.712, 0.0], [3.131, -8.136, 0.0], [0.0, 0.0, 27.158]], "elements": ["C", "C", "C", "C", "C", "C", "Mo", "Mo", "Mo", "Mo", "Mo", "Mo", "C", "C", "C", "C", "C", "C", "Mo", "Mo", "Mo", "Mo", "Mo", "Mo", "C", "C", "C", "C", "C", "C", "Mo", "Mo", "Mo", "Mo", "Mo", "Mo", "C", "C", "C", "C", "C", "C", "Mo", "Mo", "Mo", "Mo", "Mo", "Mo", "C", "C", "C", "C", "C", "C", "Mo", "Mo", "Mo", "Mo", "Mo", "Mo", "Cu", "Cu", "Cu", "Cu", "Cu", "Cu", "Cu", "Cu", "Cu", "Cu", "Cu", "Cu", "Cu", "Cu", "Cu", "Cu", "Cu", "Cu", "Cu", "Cu", "Cu", "Cu", "Cu", "Cu", "Cu", "Cu", "Cu", "Cu", "Cu", "Cu", "Cu", "Cu", "Cu", "Cu", "Cu", "Cu", "Cu", "Cu", "Cu", "Cu", "Cu", "Cu", "Cu", "Cu", "Cu", "Cu", "Cu", "Cu"], "positions_angstrom": [[-3.956, -7.75, 5.5], [-0.954, -5.038, 5.5], [-5.0, -5.038, 5.5], [-1.998, -2.326, 5.5], [-6.044, -2.326, 5.5], [0.089, -7.75, 5.5], [-1.789, -6.916, 5.746], [1.213, -4.204, 5.746], [-2.832, -4.204, 5.746], [0.17, -1.492, 5.746], [-3.876, -1.492, 5.746], [2.257, -6.916, 5.746], [-2.782, -5.742, 7.317], [0.22, -3.03, 7.317], [-3.826, -3.03, 7.317], [-0.824, -0.317, 7.317], [-1.738, -8.454, 7.317], [1.264, -5.742, 7.317], [-3.783, -7.683, 7.6], [-0.781, -4.971, 7.6], [-4.826, -4.971, 7.6], [-1.824, -2.259, 7.6], [-5.87, -2.259, 7.6], [0.263, -7.683, 7.6], [-4.767, -6.505, 9.179], [-1.765, -3.793, 9.179], [-5.811, -3.793, 9.179], [-2.809, -1.081, 9.179], [-3.724, -9.217, 9.179], [-0.722, -6.505, 9.179], [-2.731, -5.719, 9.489], [0.274, -3.005, 9.494], [-3.774, -3.009, 9.494], [-0.767, -0.298, 9.494], [-1.686, -8.435, 9.49], [1.316, -5.721, 9.488], [-2.666, -7.254, 11.066], [0.344, -4.538, 11.059], [-3.693, -4.534, 11.064], [-0.685, -1.822, 11.08], [-4.736, -1.824, 11.065], [1.388, -7.252, 11.06], [-4.681, -6.475, 11.382], [-1.672, -3.759, 11.388], [-5.724, -3.759, 11.408], [-2.717, -1.043, 11.39], [-3.639, -9.182, 11.383], [-0.649, -6.477, 11.368], [-4.631, -8.009, 12.877], [-1.619, -5.305, 12.898], [-5.629, -5.315, 12.954], [-2.619, -2.566, 12.937], [-6.695, -2.543, 12.954], [-0.583, -7.994, 12.905], [-2.598, -7.224, 13.233], [0.405, -4.553, 13.213], [-3.631, -4.479, 13.22], [-0.616, -1.791, 13.254], [-4.655, -1.827, 13.221], [1.424, -7.205, 13.214], [-5.457, -8.346, 15.414], [-5.864, -10.985, 15.534], [-7.035, -4.299, 15.7], [-7.501, -6.682, 15.54], [-7.713, -9.238, 15.183], [-8.282, -11.648, 15.541], [-9.52, -5.254, 15.09], [-9.742, -7.81, 15.527], [-3.191, -7.495, 15.656], [-3.532, -10.025, 15.081], [-4.715, -3.39, 15.489], [-5.125, -5.816, 15.078], [-4.615, -7.254, 17.563], [-4.934, -9.744, 17.461], [-6.113, -3.164, 17.585], [-6.51, -5.698, 17.587], [-6.935, -8.17, 17.473], [-7.3, -10.625, 17.548], [-8.515, -4.121, 17.588], [-8.915, -6.575, 17.539], [-9.238, -9.08, 17.572], [-2.629, -8.867, 17.572], [-10.815, -4.984, 17.487], [-4.202, -4.794, 17.484], [-3.664, -6.128, 19.602], [-4.056, -8.614, 19.602], [-5.23, -2.06, 19.602], [-5.621, -4.546, 19.602], [-6.013, -7.032, 19.602], [-6.405, -9.518, 19.602], [-7.579, -2.964, 19.602], [-7.971, -5.45, 19.602], [-8.363, -7.936, 19.602], [-8.755, -10.422, 19.602], [-9.928, -3.868, 19.602], [-10.32, -6.354, 19.602], [-5.492, -8.388, 21.658], [-5.883, -10.874, 21.658], [-7.057, -4.32, 21.658], [-7.449, -6.806, 21.658], [-7.841, -9.292, 21.658], [-8.233, -11.778, 21.658], [-9.406, -5.224, 21.658], [-9.798, -7.71, 21.658], [-3.142, -7.484, 21.658], [-3.534, -9.97, 21.658], [-4.708, -3.416, 21.658], [-5.1, -5.902, 21.658]]}, "structure_relaxed_by_DFT": {"cell_angstrom": [[-7.048, -2.712, 0.0], [3.131, -8.136, 0.0], [0.0, 0.0, 27.158]], "elements": ["C", "C", "C", "C", "C", "C", "Mo", "Mo", "Mo", "Mo", "Mo", "Mo", "C", "C", "C", "C", "C", "C", "Mo", "Mo", "Mo", "Mo", "Mo", "Mo", "C", "C", "C", "C", "C", "C", "Mo", "Mo", "Mo", "Mo", "Mo", "Mo", "C", "C", "C", "C", "C", "C", "Mo", "Mo", "Mo", "Mo", "Mo", "Mo", "C", "C", "C", "C", "C", "C", "Mo", "Mo", "Mo", "Mo", "Mo", "Mo", "Cu", "Cu", "Cu", "Cu", "Cu", "Cu", "Cu", "Cu", "Cu", "Cu", "Cu", "Cu", "Cu", "Cu", "Cu", "Cu", "Cu", "Cu", "Cu", "Cu", "Cu", "Cu", "Cu", "Cu", "Cu", "Cu", "Cu", "Cu", "Cu", "Cu", "Cu", "Cu", "Cu", "Cu", "Cu", "Cu", "Cu", "Cu", "Cu", "Cu", "Cu", "Cu", "Cu", "Cu", "Cu", "Cu", "Cu", "Cu"], "positions_angstrom": [[-3.956, -7.75, 5.5], [-0.954, -5.038, 5.5], [-5.0, -5.038, 5.5], [-1.998, -2.326, 5.5], [-6.044, -2.326, 5.5], [0.089, -7.75, 5.5], [-1.789, -6.916, 5.746], [1.213, -4.204, 5.746], [-2.832, -4.204, 5.746], [0.17, -1.492, 5.746], [-3.876, -1.492, 5.746], [2.257, -6.916, 5.746], [-2.782, -5.742, 7.317], [0.22, -3.03, 7.317], [-3.826, -3.03, 7.317], [-0.824, -0.317, 7.317], [-1.738, -8.454, 7.317], [1.264, -5.742, 7.317], [-3.783, -7.683, 7.6], [-0.781, -4.971, 7.6], [-4.826, -4.971, 7.6], [-1.824, -2.259, 7.6], [-5.87, -2.259, 7.6], [0.263, -7.683, 7.6], [-4.767, -6.505, 9.179], [-1.765, -3.793, 9.179], [-5.811, -3.793, 9.179], [-2.809, -1.081, 9.179], [-3.724, -9.217, 9.179], [-0.722, -6.505, 9.179], [-2.735, -5.722, 9.485], [0.271, -3.008, 9.49], [-3.776, -3.01, 9.488], [-0.772, -0.298, 9.49], [-1.69, -8.436, 9.486], [1.312, -5.723, 9.482], [-2.696, -7.265, 11.063], [0.315, -4.549, 11.052], [-3.726, -4.543, 11.06], [-0.711, -1.83, 11.087], [-4.767, -1.838, 11.064], [1.359, -7.262, 11.053], [-4.716, -6.488, 11.366], [-1.707, -3.77, 11.365], [-5.758, -3.772, 11.38], [-2.751, -1.059, 11.367], [-3.673, -9.195, 11.367], [-0.68, -6.489, 11.348], [-4.674, -8.027, 12.864], [-1.67, -5.325, 12.88], [-5.677, -5.334, 12.946], [-2.66, -2.583, 12.917], [-6.743, -2.561, 12.946], [-0.634, -8.014, 12.885], [-2.614, -7.23, 13.207], [0.37, -4.566, 13.177], [-3.671, -4.499, 13.178], [-0.66, -1.811, 13.225], [-4.696, -1.839, 13.184], [1.39, -7.216, 13.178], [-5.482, -8.353, 15.344], [-5.892, -11.022, 15.48], [-7.05, -4.307, 15.645], [-7.538, -6.685, 15.492], [-7.727, -9.25, 15.133], [-8.317, -11.643, 15.475], [-9.56, -5.276, 15.036], [-9.765, -7.844, 15.453], [-3.237, -7.518, 15.601], [-3.569, -10.039, 15.022], [-4.747, -3.404, 15.431], [-5.164, -5.833, 15.023], [-4.636, -7.247, 17.497], [-4.945, -9.744, 17.387], [-6.127, -3.165, 17.515], [-6.52, -5.697, 17.513], [-6.947, -8.17, 17.412], [-7.314, -10.624, 17.481], [-8.525, -4.125, 17.528], [-8.936, -6.576, 17.47], [-9.243, -9.089, 17.492], [-2.643, -8.871, 17.506], [-10.826, -4.981, 17.41], [-4.209, -4.794, 17.427], [-3.668, -6.126, 19.525], [-4.06, -8.612, 19.525], [-5.234, -2.058, 19.525], [-5.626, -4.544, 19.525], [-6.017, -7.03, 19.525], [-6.409, -9.516, 19.525], [-7.583, -2.962, 19.525], [-7.975, -5.448, 19.525], [-8.367, -7.934, 19.525], [-8.759, -10.42, 19.525], [-9.932, -3.866, 19.525], [-10.324, -6.352, 19.525], [-5.496, -8.386, 21.58], [-5.888, -10.872, 21.58], [-7.061, -4.318, 21.58], [-7.453, -6.804, 21.58], [-7.845, -9.29, 21.58], [-8.237, -11.776, 21.58], [-9.41, -5.222, 21.58], [-9.802, -7.708, 21.58], [-3.146, -7.482, 21.58], [-3.538, -9.968, 21.58], [-4.712, -3.414, 21.58], [-5.104, -5.9, 21.58]]}, "run_times": ["search of a film's placings with PET-MAD (108 atoms): 60 s on 16 vCPUs (AMD EPYC).", "r²SCAN+rVV10 relaxation of a slab, 5 runs (48 to 108 atoms): 69 to 385 s each on 16 vCPUs (AMD EPYC, Intel Xeon)."]}